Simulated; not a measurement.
{"formula": "Pd5AuIn6", "space_group": "Cmmm", "property": "electric field gradients and quadrupole couplings", "method": {"name": "r²SCAN", "program": "dft", "known_error": "In our tests on 74 crystals, 83 quadrupole couplings of various elements lay typically 10% from the measured ones, and within 25% four times in five, though small ones can be far off."}, "notes": ["Spin–orbit coupling is left out, which can move the gradients at and beside Au and In. In our tests it moved some heavy elements' by next to nothing, and Bi's in Bi₂Se₃ by over half."], "caution": "Some of these results are doubtful; see the notes after them.", "values": {"sites": null}, "structure": {"cell": {"a": 4.655, "b": 14.052, "c": 6.541}, "sites": [["Pd", "2a", 0, 0, 0], ["Pd", "4i", 0, 0.3397, 0], ["Pd", "4j", 0, 0.3298, 0.5], ["Au", "2d", 0, 0, 0.5], ["In", "4l", 0, 0.5, 0.2484], ["In", "8n", 0, 0.1699, 0.2449]], "relaxed_in": "r²SCAN", "starting_structure": "a calculated one from the Alexandria database"}, "ground_state": {"method": "r²SCAN", "program": "dft", "energy_above_hull_meV_per_atom": 37, "magnetic_order": "none"}, "notes_on_the_results": {"notes": ["The gradients are for atoms at rest. Vzz is the tensor's principal value of largest size, in 10²¹ V/m², and η its asymmetry. C_Q is the size of eQVzz/h, for ¹⁹⁷Au, which has spin 3/2 and Q = +547 mb (Stone, IAEA, INDC(NDS)-0833, 2021). A site's number counts its element's sites in the structure's order. None is given as a value, since a gradient at Au didn't settle.", "The gradient at Au didn't settle, since its Vzz of about +2.43 changes by 0.71 on a coarser mesh of k-points.", "Vzz at other sites: Pd1 +1.73, Pd2 −0.71, Pd3 −0.59, In1 −1.86, In2 +4.09. Vzz at Pd2 and Pd3 is unsure, since it changes much with the k-points.", "At another element's site that isn't called unsure, a coarser mesh of k-points may change the gradient by up to a quarter, or by 0.04 × 10²¹ V/m² where it is small.", "The remaining notes are on the crystal's structure and ground state.", "The crystal's relaxation began in space group P2/m with 12 atoms in the primitive cell, and ended within 0.03 Å of the higher symmetry of space group Cmmm."]}, "run_times": {"this_property": ["r²SCAN single point with electric field gradients, 2 runs (12 atoms, 800 eV cutoff): 50 s (400 k-points) and 2.0 min (900 k-points) on 16 vCPUs (AMD EPYC)."]}}